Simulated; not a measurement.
{"formula": "Ba5In2Sb", "space_group": "I4/mcm", "property": "electric field gradients and quadrupole couplings", "method": {"name": "r²SCAN", "program": "dft", "known_error": "In our tests on 74 crystals, none a known magnet or with a U, 83 quadrupole couplings lay typically 10% from the measured ones, but small ones can be far off, and in four salts with nearly degenerate d orbitals Fe's Mössbauer splittings were mostly 1.6 to 3 times too large."}, "notes": ["The gradients are for atoms at rest. Vzz is the tensor's principal value of largest size. A coupling is the size of eQVzz/h, for the isotope's tabulated quadrupole moment Q (Stone, IAEA, INDC(NDS)-0833, 2021). A site's number counts its element's sites in the structure's order.", "Spin–orbit coupling is left out, which can move the gradients at and beside In and Sb. In our tests it moved some heavy elements' by next to nothing, and Bi's in Bi₂Se₃ by over half.", "The gradients are those of the magnetic state, whose order, uneven filling of the orbitals or slight distortion can give a site a gradient or an asymmetry that the structure's symmetry forbids. Where it makes a site's atoms differ, the largest is given. An NQR line leaves out the hyperfine field of that order, which would split it."], "caution": "Some of these results are doubtful; see the notes after them.", "values": {"sites": {"Ba1": {"Vzz_1e21_V_per_m2": 7.82, "asymmetry": 0.0, "isotope": "137Ba", "quadrupole_coupling_size_MHz": 44.6, "highest_NQR_line_MHz": 22.3}, "Ba2": {"Vzz_1e21_V_per_m2": 3.73, "asymmetry": 0.5, "isotope": "137Ba", "quadrupole_coupling_size_MHz": 21.3, "highest_NQR_line_MHz": 11.1}, "In": {"Vzz_1e21_V_per_m2": 5.84, "asymmetry": 0.32, "isotope": "115In", "quadrupole_coupling_size_MHz": 109, "highest_NQR_line_MHz": 18.0}, "Sb": {"Vzz_1e21_V_per_m2": 3.17, "asymmetry": 0.0, "Vzz_axis": "along c", "isotope": "121Sb", "quadrupole_coupling_size_MHz": 41.6, "highest_NQR_line_MHz": 12.5}}}, "structure": {"cell": {"a": 9.25, "c": 16.324}, "sites": [["Ba", "4c", 0, 0, 0], ["Ba", "16l", 0.1775, 0.6775, 0.1467], ["In", "8h", 0.3889, 0.8889, 0], ["Sb", "4a", 0, 0, 0.25]], "relaxed_in": "r²SCAN", "starting_structure": "a calculated one from the Alexandria database"}, "ground_state": {"method": "r²SCAN", "program": "dft", "energy_above_hull_meV_per_atom": 16, "magnetic_order": "ferromagnetic", "kind_of_order_is_decided_in_this_method": false}, "notes_on_the_results": {"notes": ["By Löwdin's projections, Sb's p orbital along the axis of Vzz holds 1.33 electrons, and the two across it 1.33 each on average. These counts move charge from anions to cations, so they compare only between sites with like neighbours, and to about 0.03 electron. In our tests an imbalance of under 0.2 electron followed the gradient poorly.", "At Ba1, Ba2 and In, a coarser mesh of k-points may change the gradient by up to a quarter, or by 0.04 × 10²¹ V/m² where it is small.", "The remaining notes are on the crystal's structure and ground state.", "The magnetic order is undecided, since the lowest states are too close to rank with confidence. DFT often gives a metal weak moments that the real one lacks, so this one's may not be real."]}, "run_times": {"this_property": ["r²SCAN single point with electric field gradients, 2 runs (16 atoms, spin-polarised): 53 s (147 k-points) and 86 s (288 k-points) on 16 vCPUs (AMD EPYC).", "r²SCAN single point (16 atoms, 147 k-points, spin-polarised): 57 s on 16 vCPUs (AMD EPYC).", "Together these used 52 vCPU-minutes."]}}